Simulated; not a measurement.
{"formula": "NaMgH3", "space_group": "Pnma", "property": "phonon spectrum", "method": {"name": "harmonic phonons by finite displacements in r²SCAN", "program": "The DFT code for the forces and phonopy 4.13 for the interpolation, with our own scripts for the force constants and sums", "known_error": "In our tests of r²SCAN on insulators without moments, the highest optical frequency at Γ, without any longitudinal shift, was typically 1.3% from the measured one (91 crystals) and the entropy at 298 K 1.2% (62), with nine in ten within about 6 and 4%, but one soft polar mode was 30% too low."}, "notes": ["The force constants are from frozen waves at 8 distinct wavevectors, on a superlattice that is at least 10 Å across.", "The LO–TO splitting is from Born charges and ε∞ found by perturbation theory with r²SCAN.", "The sums over the modes are given whether or not the crystal survives to each temperature, and leave out anharmonicity and thermal expansion.", "An instability between the calculated wavevectors could be missed, as could a weak one to a uniform strain.", "The Debye temperature is that of a Debye spectrum with the same mean frequency, and can lie far from the usual one, which rests on the sound waves.", "The dispersion's lines are in the reciprocal axes of the conventional cell, and run from Γ up to the wave that doubles the primitive cell. A point with * is interpolated, which is least sure for the lowest branches, and can make a real mode imaginary. At ζ = 0 the longitudinal modes have their shift for that direction.", "Wavevectors q are in the reciprocal axes of the conventional cell.", "The remaining notes are on the crystal's structure and ground state.", "The gap in r²SCAN is typically 20 to 30% too narrow, by our tests."], "structure": {"cell": {"a": 5.415, "b": 7.604, "c": 5.333}, "sites": [["Na", "4c", 0.0317, 0.25, 0.5061], ["Mg", "4a", 0, 0, 0], ["H", "4c", -0.0245, 0.25, 0.08], ["H", "8d", 0.2075, 0.5418, 0.2938]], "relaxed_in": "r²SCAN", "starting_structure": "a measured one from the Crystallography Open Database"}, "values": {"has_imaginary_modes": false, "highest_frequency_cm-1": 1491, "optical_frequencies_at_gamma_cm-1": [116, 123, 124, 127, 136, 148, 158, 164, 170, 178, 181, 182, 184, 199, 214, 247, 281, 300, 305, 307, 308, 364, 390, 406, 541, 554, 574, 593, 599, 638, 654, 687, 717, 720, 732, 747, 755, 771, 830, 870, 894, 935, 947, 955, 967, 1126, 1136, 1136, 1275, 1278, 1292, 1300, 1304, 1316, 1399, 1450, 1491], "frequencies_at_zone_boundary_cm-1": {"q = (0, 1/2, 0)": [94, 94, 96, 96, 126, 126, 128, 128, 143, 143, 145, 145, 180, 180, 195, 195, 214, 214, 258, 258, 288, 288, 302, 302, 392, 392, 506, 506, 583, 583, 592, 592, 636, 636, 675, 675, 742, 742, 777, 777, 865, 865, 917, 917, 951, 951, 952, 952, 1131, 1131, 1205, 1205, 1284, 1284, 1308, 1308, 1406, 1406, 1476, 1476], "q = (0, 0, 1/2)": [96, 96, 113, 113, 118, 118, 128, 128, 136, 136, 162, 162, 187, 187, 221, 221, 234, 234, 234, 234, 268, 268, 277, 277, 477, 477, 514, 514, 526, 526, 640, 640, 662, 662, 681, 681, 714, 714, 814, 814, 854, 854, 862, 862, 958, 958, 975, 975, 1187, 1187, 1215, 1215, 1228, 1228, 1293, 1293, 1433, 1433, 1464, 1464], "q = (1/2, 0, 1/2)": [101, 101, 112, 112, 123, 123, 130, 130, 141, 141, 181, 181, 182, 182, 188, 188, 215, 215, 250, 250, 291, 291, 296, 296, 406, 406, 588, 588, 616, 616, 633, 633, 648, 648, 740, 740, 766, 766, 773, 773, 834, 834, 842, 842, 956, 956, 963, 963, 1130, 1130, 1272, 1272, 1292, 1292, 1294, 1294, 1397, 1397, 1451, 1451], "q = (1/2, 0, 0)": [102, 102, 116, 116, 117, 117, 124, 124, 143, 143, 159, 159, 186, 186, 217, 217, 238, 238, 246, 246, 269, 269, 271, 271, 506, 506, 522, 522, 523, 523, 625, 625, 661, 661, 731, 731, 732, 732, 797, 797, 857, 857, 878, 878, 910, 910, 967, 967, 1178, 1178, 1227, 1227, 1243, 1243, 1292, 1292, 1428, 1428, 1462, 1462], "q = (0, 1/2, 1/2)": [106, 106, 113, 113, 118, 118, 118, 118, 133, 133, 149, 149, 213, 213, 226, 226, 239, 239, 240, 240, 252, 252, 256, 256, 510, 510, 514, 514, 529, 529, 547, 547, 657, 657, 679, 679, 781, 781, 794, 794, 858, 858, 863, 863, 962, 962, 964, 964, 1217, 1217, 1223, 1223, 1232, 1232, 1238, 1238, 1454, 1454, 1455, 1455], "q = (1/2, 1/2, 0)": [107, 107, 107, 107, 119, 119, 119, 119, 143, 143, 143, 143, 224, 224, 224, 224, 244, 244, 244, 244, 253, 253, 253, 253, 515, 515, 515, 515, 543, 543, 543, 543, 680, 680, 680, 680, 807, 807, 807, 807, 860, 860, 860, 860, 938, 938, 938, 938, 1227, 1227, 1227, 1227, 1236, 1236, 1236, 1236, 1452, 1452, 1452, 1452], "q = (1/2, 1/2, 1/2)": [114, 114, 114, 114, 122, 122, 122, 122, 144, 144, 144, 144, 200, 200, 200, 200, 252, 252, 252, 252, 268, 268, 268, 268, 495, 495, 495, 495, 643, 643, 643, 643, 701, 701, 701, 701, 755, 755, 755, 755, 843, 843, 843, 843, 955, 955, 955, 955, 1202, 1202, 1202, 1202, 1284, 1284, 1284, 1284, 1436, 1436, 1436, 1436]}, "dispersion_cm-1": {"(ζ, 0, 0)": {"ζ = 0": [0, 0, 0, 116, 123, 127, 129, 136, 148, 158, 164, 170, 178, 181, 182, 199, 200, 214, 250, 281, 300, 306, 307, 308, 364, 390, 406, 541, 554, 574, 599, 632, 654, 687, 717, 720, 732, 747, 755, 771, 830, 849, 894, 904, 935, 947, 967, 978, 1126, 1136, 1136, 1275, 1278, 1300, 1304, 1316, 1399, 1407, 1450, 1491], "ζ = 1/4*": [60, 72, 98, 121, 121, 128, 130, 132, 137, 140, 159, 159, 178, 190, 194, 210, 212, 222, 257, 263, 278, 284, 288, 297, 419, 444, 453, 560, 562, 576, 582, 633, 646, 698, 711, 720, 732, 742, 762, 798, 831, 843, 894, 897, 919, 935, 965, 974, 1144, 1164, 1167, 1236, 1277, 1287, 1298, 1300, 1413, 1426, 1444, 1484], "ζ = 1/2": [102, 102, 116, 116, 117, 117, 124, 124, 143, 143, 159, 159, 186, 186, 217, 217, 238, 238, 246, 246, 269, 269, 271, 271, 506, 506, 522, 522, 523, 523, 625, 625, 661, 661, 731, 731, 732, 732, 797, 797, 857, 857, 878, 878, 910, 910, 967, 967, 1178, 1178, 1227, 1227, 1243, 1243, 1292, 1292, 1428, 1428, 1462, 1462]}, "(0, ζ, 0)": {"ζ = 0": [0, 0, 0, 116, 123, 124, 127, 136, 148, 158, 164, 178, 178, 182, 184, 197, 199, 214, 247, 281, 303, 305, 307, 308, 364, 390, 406, 554, 574, 593, 599, 626, 638, 654, 687, 717, 732, 747, 755, 771, 830, 870, 894, 935, 947, 947, 955, 967, 1126, 1136, 1136, 1276, 1278, 1292, 1300, 1316, 1399, 1412, 1450, 1491], "ζ = 1/4*": [52, 53, 74, 116, 120, 123, 126, 131, 146, 151, 153, 170, 178, 183, 189, 198, 201, 228, 236, 277, 294, 299, 302, 304, 375, 403, 427, 562, 580, 588, 593, 609, 629, 639, 681, 695, 737, 747, 760, 785, 838, 887, 887, 938, 939, 950, 954, 962, 1128, 1134, 1156, 1255, 1278, 1290, 1302, 1314, 1401, 1410, 1460, 1487], "ζ = 1/2": [94, 94, 96, 96, 126, 126, 128, 128, 143, 143, 145, 145, 180, 180, 195, 195, 214, 214, 258, 258, 288, 288, 302, 302, 392, 392, 506, 506, 583, 583, 592, 592, 636, 636, 675, 675, 742, 742, 777, 777, 865, 865, 917, 917, 951, 951, 952, 952, 1131, 1131, 1205, 1205, 1284, 1284, 1308, 1308, 1406, 1406, 1476, 1476]}, "(0, 0, ζ)": {"ζ = 0": [0, 0, 0, 119, 123, 124, 127, 136, 148, 158, 164, 170, 178, 181, 182, 184, 209, 214, 247, 283, 300, 305, 307, 310, 364, 390, 406, 541, 554, 574, 593, 638, 654, 675, 687, 717, 720, 747, 751, 755, 830, 870, 894, 935, 947, 955, 967, 983, 1126, 1136, 1136, 1275, 1278, 1292, 1300, 1304, 1399, 1415, 1450, 1491], "ζ = 1/4*": [59, 70, 102, 116, 123, 127, 129, 130, 139, 141, 154, 158, 175, 195, 196, 197, 203, 228, 261, 268, 279, 285, 287, 292, 413, 428, 454, 538, 548, 605, 610, 619, 629, 650, 714, 718, 722, 733, 754, 780, 831, 854, 882, 920, 949, 961, 971, 980, 1147, 1160, 1161, 1251, 1260, 1277, 1285, 1301, 1421, 1430, 1445, 1484], "ζ = 1/2": [96, 96, 113, 113, 118, 118, 128, 128, 136, 136, 162, 162, 187, 187, 221, 221, 234, 234, 234, 234, 268, 268, 277, 277, 477, 477, 514, 514, 526, 526, 640, 640, 662, 662, 681, 681, 714, 714, 814, 814, 854, 854, 862, 862, 958, 958, 975, 975, 1187, 1187, 1215, 1215, 1228, 1228, 1293, 1293, 1433, 1433, 1464, 1464]}}, "density_of_states": {"bin_width_cm-1": 100, "percent_of_modes": [2, 21, 16, 0, 4, 7, 7, 8, 7, 7, 0, 4, 9, 0, 7]}, "mean_frequency_cm-1": 623, "mean_frequency_by_element_cm-1": {"Na": 147, "Mg": 250, "H": 906}, "debye_temperature_of_the_mean_frequency_K": 1195, "widest_gap_cm-1": 143, "branch_groups": [{"branches": 24, "range_cm-1": [0, 310], "kinetic_energy_percent": {"Na": 50, "Mg": 47}}, {"branches": 24, "range_cm-1": [364, 983], "kinetic_energy_percent": {"H": 97}}, {"branches": 8, "range_cm-1": [1126, 1316], "kinetic_energy_percent": {"H": 99}}, {"branches": 4, "range_cm-1": [1397, 1491], "kinetic_energy_percent": {"H": 99}}], "zero_point_energy_meV_per_atom": 115.8, "vibrational_free_energy_meV_per_atom": {"50 K": 116, "100 K": 115, "200 K": 108, "298 K": 96, "600 K": 32, "1000 K": -99}, "vibrational_entropy_J_per_K_mol_atoms": {"50 K": 0.8, "100 K": 3.6, "200 K": 9.3, "298 K": 14.1, "600 K": 25.9, "1000 K": 36.9}, "isochoric_heat_capacity_J_per_K_mol_atoms": {"50 K": 2.2, "100 K": 6.0, "200 K": 10.4, "298 K": 13.8, "600 K": 19.9, "1000 K": 22.8}, "isochoric_specific_heat_at_298_K_J_per_g_K": 1.37, "mean_on_site_force_constant_N_per_m": {"Na": 36, "Mg": 120, "H": 55}, "rms_displacement_along_one_axis_at_298_K_Å": {"Na": 0.141, "Mg": 0.097, "H": 0.168}, "rms_displacement_along_one_axis_at_0_K_Å": {"Na": 0.075, "Mg": 0.058, "H": 0.149}, "rms_displacement_by_axis_at_298_K_Å": {"Na": {"a": 0.144, "b": 0.143, "c": 0.136}, "Mg": {"a": 0.097, "b": 0.096, "c": 0.097}, "H": {"a": 0.17, "b": 0.169, "c": 0.166}}}, "ground_state": {"method": "r²SCAN", "program": "dft", "energy_above_hull_meV_per_atom": 0, "magnetic_order": "none"}, "notes_on_the_results": {"notes": ["The optical frequencies at Γ are without the shift of the longitudinal modes, which takes none above the highest.", "The zone's boundary is listed only where a wave doubles the cell. The softest mode there has 67% of its kinetic energy on Na and 30% on Mg, and moves the atoms mostly along a. Na moves furthest."]}, "run_times": {"this_property": ["r²SCAN single point, 21 runs (20 atoms, 64 k-points): 7 to 19 s each on 4 vCPUs (AMD EPYC), summing to 5.9 min.", "r²SCAN single point, 60 runs (40 atoms, 32 k-points): 9 to 18 s each on 16 vCPUs, summing to 11 min.", "r²SCAN DFPT permittivity and Born charges with their ground state (20 atoms, 36 k-points, further k-points of its own for the field's response): 9 s on 16 vCPUs (AMD EPYC).", "phonopy, phonon spectrum and thermal properties from given force constants (20 atoms): 3 s on 4 vCPUs (AMD EPYC).", "phonopy, phonon density of states from given force constants (20 atoms): 2 s on 4 vCPUs (AMD EPYC).", "phonopy, phonon dispersion from given force constants (20 atoms): 2 s on 4 vCPUs (AMD EPYC).", "Together these used 3.5 vCPU-hours."]}}